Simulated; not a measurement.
{"property": "binding of a point defect to a dislocation", "host": "InP", "host_structure": "zinc-blende", "dislocation": "perfect screw dislocation", "burgers_vector": "1/2⟨110⟩, 4.18 Å long", "line": "⟨110⟩", "form": "glide set, reconstructed with a double period, which in r²SCAN lies 0.01 eV/Å above the lowest form found", "defect": "B in place of In", "series": ["Substitutes for In, and its vacancy, at the perfect screw dislocation (glide set) in InP, by defect", "B in place of In at the dislocations of InP, by dislocation"], "definition": "The defect's energy in the perfect crystal less that at its best place found at the core, each over the same cell without it, so that a positive value means attraction. The defect is defined by the atoms added and removed, and may take any shape. The main value has the Fermi level at the middle of each method's own gap, and on each side the charge that HSE06 makes stable there, among those found. The cores' own bands keep their filling.", "cell": "A periodic cell of 576 atoms, 16.7 Å long along the line, has two straight dislocations of opposite sign. Each lies 20 Å from the nearest other, and the cell was strained to cancel its mean stress, except along the line. They were begun undissociated, and the cell is too small for widely split partials. One dislocation takes the defect.", "method": "Plane-wave PAW DFT in our DFT code, at 0 K, with no vibrations or spin–orbit coupling. Every run has a cutoff of 330 eV (the middle of its fade, and below the program's default for many elements) and Gaussian smearing of 0.01 eV. r²SCAN relaxed the structures, at its own lattice. The values in HSE06 and a dielectric-dependent r²SCAN hybrid (10.3% exact exchange, which is 1/ε∞ in r²SCAN) are single points on those. Each supercell's energy follows our DFT code's search for lower electronic states, magnetic ones included. The reference is a perfect supercell of 576 atoms with the same length along the line. Forces are under 0.02 eV/Å, at the k-point (¼, ¼, ¼). Charged cells have Kumagai and Oba's correction, with r²SCAN's static permittivity (a mean of 12.7), and the two cells are aligned by the potential at the atoms farthest from the cores. A charge counts only where our own test finds its carriers bound to the defect, and not spread through the cell or along a core. A carrier that only a hybrid's own relaxation would trap is missed.", "search": "At the core the learned potential PET-MAD made 64 relaxations, from unlike sites and from random leaps. At each charge of the main search another learned potential relaxed 44 starts. DFT relaxed 22 structures: the lowest of those and some sites picked for their strain or bonding, and at other charges its own lowest and some with a bond opened. The perfect crystal was searched likewise, with 4 in DFT.", "known_errors": "This kind of calculation missed its small check against measurements. In Si, r²SCAN binds neutral O 44% and neutral B 90% more strongly than measured, and neutral Au 53% more weakly, though measurements average over sites. A weaker check of sites, mostly against images of nitride alloys, passed with 9 of 10: in eight cases in GaN, AlN and diamond (four from one experiment) r²SCAN puts the solute on the observed side of the core, as its size alone would, and in GaN it picks the dislocation that gathers more Al, but not the one that gathers more Mg. Binding energies in other hosts, and the charge levels, are unchecked. In 15 repeats, a cell with 1.8 times the atoms changed r²SCAN's binding by 0.025 eV (3%) on average, and by up to 0.08 eV (20%) for a charged dopant in GaAs. In 5, a longer line changed it by 0.016 eV (1%) on average. In 29 random cases, two searches from different seeds, one twice as wide and neither with exchanges of atoms, gave main values within 0.05 eV in 25. For a vacancy and an interstitial in SiC they differed by 0.6 and 0.7 eV (19 and 66%). In 6 cases the energy at some charge differed by over 0.1 eV, so the other charges and the levels are less sure. On 67 bindings in 14 semiconductors, r²SCAN in VASP differed by 0.024 eV (2%) on average, and at most by 0.18 eV (43%), for Cu in InP. That leaves out five in which VASP ended in another spin state, and those in which it gave no value. In 58 tests of r²SCAN, PBEsol and RPBE on small cells, these settings gave forces within 0.5% of those at 600 eV with the default cores.", "charge": {"at_the_core": 0, "in_the_perfect_crystal": 0}, "binding_energy_eV": {"r²SCAN": 0.53, "HSE06": 0.53, "dielectric-dependent r²SCAN hybrid": 0.61}, "agreement": "All find attraction. They span 0.08 eV, or 14% of their mean size.", "by_charge": {"+2": {"r²SCAN at the core": "3 P at 1.93–2.00 Å, 0.0 μB", "r²SCAN in the perfect crystal": "leaves holes in a band"}, "+1": {"r²SCAN at the core": "3 P at 1.93–1.98 Å, 1.0 μB", "r²SCAN in the perfect crystal": "not calculated"}, "0": {"r²SCAN at the core": "3 P at 1.89–1.97 Å, 0.0 μB", "r²SCAN in the perfect crystal": "4 P at 2.09 Å, 0.0 μB", "binding_eV": {"r²SCAN": 0.53, "HSE06": 0.53}}, "−1": {"r²SCAN at the core": "3 P at 1.92–1.96 Å, 1.0 μB, but not stable while the clean core is neutral, so the core itself may hold these carriers", "r²SCAN in the perfect crystal": "not calculated"}, "−2": {"r²SCAN at the core": "3 P at 1.96–2.07 Å, 0.0 μB, but not stable while the clean core is neutral, so the core itself may hold these carriers", "r²SCAN in the perfect crystal": "leaves electrons in a band"}}, "charge_levels": {"about": "Transitions between the charges that count, in eV above the perfect crystal's valence edge, so with no shallow, hydrogen-like ones. HSE06 has only the charges that r²SCAN makes stable, or nearly so, in or near its gap, at the core or in the crystal. The core's are given only within the window in which the clean core stays neutral, as judged by the clean array's bands and by opening a bond to trap two carriers.", "r²SCAN": {"crystal's_gap": 1.03, "in_the_perfect_crystal": "none found", "window": [0.25, 0.93], "at_the_core": {"+2/0": 0.32}, "binding_eV_with_the_Fermi_level_at_the_window's_ends": [0.66, 0.53]}, "HSE06": {"crystal's_gap": 1.36, "in_the_perfect_crystal": "none found", "window": [0.55, 1.25], "at_the_core": {"+2/0": 0.59}, "binding_eV_with_the_Fermi_level_at_the_window's_ends": [0.61, 0.53]}}, "by_place": {"about": "r²SCAN's binding at each unlike place that it relaxed, with the charge 0 there and in the perfect crystal.", "columns": ["x from the core's middle (Å)", "y", "the clean site's volume (% over the crystal's)", "nearest atoms", "binding (eV)"], "rows": [[-1.5, 1.0, 11.0, "3 P at 1.89–1.97 Å", 0.53], [-1.5, 1.0, 10.8, "3 P at 1.89–1.97 Å", 0.52], [-3.9, -2.3, 1.3, "3 P at 1.94–1.97 Å", 0.16], [-4.9, 0.8, -2.7, "4 P at 2.04–2.12 Å", 0.15], [10.0, -9.5, 0.1, "4 P at 2.08–2.09 Å", -0.01, "between the dislocations"]]}, "structures_in_r²SCAN": {"about": "Of the main states. Atoms are given in Å from the guest, with z along the line, and at the core y normal to {111}. The crystal's nearest neighbours are 2.56 Å apart. A Löwdin charge depends on its basis, and suits only a comparison of the two places.", "clean_core": {"period_ang": 8.35, "in_8.35_ang_of_line": {"rings_of_3_4_5_or_7_atoms": {"5": 4, "7": 8}, "atoms_without_their_four_usual_neighbours": {"In bonded to 1 In and 3 P": 2, "P bonded to 3 In and 1 P": 2}}, "shortest_and_longest_bonds_ang": {"In–P": [2.52, 2.69], "P–P": [2.26, 2.26], "In–In": [2.95, 2.95]}, "least_and_greatest_bond_angle_deg": [90, 128]}, "at_the_core": {"ang_from_the_core's_middle": 1.8, "clean_site's_Voronoi_volume_percent_over_the_crystal's": 11.0, "clean_site's_neighbours": {"In": 1, "P": 3}, "electron's_potential_energy_at_the_clean_site_over_the_far_atoms'_eV": 0.17, "nearest_atoms": "3 P at 1.89–1.97 Å", "ang_off_its_site": 0.53, "host_atoms_that_moved_over_0.3_bonds": 1, "Lowdin_charge_e": -0.29, "moment_added_to_the_cell_muB": 0.0, "atoms": ["B 0.00 0.00 0.00", "P 1.53 -0.93 -0.62", "P -1.70 -0.87 0.50", "P 0.18 1.96 -0.14", "In -3.22 -0.15 -1.53", "In -0.95 3.06 1.99", "In 3.76 -0.31 0.64", "In 1.66 -3.51 -0.43", "In -0.97 3.15 -2.18", "In 2.61 2.91 -0.75", "In -1.79 -3.49 1.08", "In -3.16 -0.16 2.57", "In 0.08 -0.08 -4.08", "P 1.92 -1.07 3.45", "P -2.13 -1.11 -3.62", "P -3.38 2.36 -1.95"]}, "in_the_perfect_crystal": {"nearest_atoms": "4 P at 2.09 Å", "ang_off_its_site": 0.0, "host_atoms_that_moved_over_0.3_bonds": 0, "Lowdin_charge_e": -0.35, "moment_added_to_the_cell_muB": 0.0, "relaxation_volume_from_the_cell's_pressure_ang3": -37.3, "atoms": ["B 0.00 0.00 0.00", "P 0.00 2.09 0.00", "P -1.97 -0.70 0.00", "P 0.98 -0.70 1.71", "P 0.98 -0.70 -1.71", "In -1.16 3.27 2.02", "In -3.47 0.00 2.02", "In -1.16 3.27 -2.02", "In -3.47 0.00 -2.02", "In 2.33 3.28 0.00", "In 3.49 0.01 2.01", "In -2.31 -3.29 0.00", "In 1.16 -3.29 2.01", "In 1.16 -3.29 -2.01", "In 3.49 0.01 -2.01", "In -0.01 0.00 4.04", "In -0.01 0.00 -4.04"]}}, "run_times": ["r²SCAN relaxation of the host alone in the dipole's cell, with a search for lower electronic states, in our DFT code (576 atoms): 54 s on one H200.", "a search of a defect's sites and shapes, with the learned potential PET-MAD, 2 runs (576 atoms): 118 to 319 s each on 16 vCPUs (AMD EPYC 9755, Intel Xeon).", "r²SCAN relaxation of the defect in the dipole's cell, with a search for lower electronic states, in our DFT code, 22 runs (576 atoms): 50 to 202 s each on one H100.", "relaxations with a learned potential, and not DFT, 8 runs (576 atoms): 4 to 12 s each on one shared H100.", "r²SCAN relaxation of the host after the guest has left, in the dipole's cell, with a search for lower electronic states, in our DFT code, 8 runs (576 atoms): 53 to 67 s each on one H100.", "HSE06 single point of the defect in the dipole's cell, with a search for lower electronic states, in our DFT code, 4 runs (576 atoms): 119 to 143 s each on one H100.", "HSE06 single point of the host alone in the dipole's cell, with a search for lower electronic states, in our DFT code (576 atoms): 109 s on one H200.", "r²SCAN relaxation of carriers that the clean core traps, in the dipole's cell, with a search for lower electronic states, in our DFT code, 3 runs (576 atoms): 59 to 450 s each on one H200.", "r²SCAN relaxation of carriers that the clean core traps, in the dipole's cell, with a search for lower electronic states, in our DFT code (576 atoms): 65 s on one H100.", "HSE06 single point of carriers that the clean core traps, in the dipole's cell, with a search for lower electronic states, in our DFT code, 2 runs (576 atoms): 107 to 114 s each on one H200.", "dielectric-dependent r²SCAN hybrid single point of the defect in the dipole's cell, with a search for lower electronic states, in our DFT code (576 atoms): 160 s on one H100.", "dielectric-dependent r²SCAN hybrid single point of the host alone in the dipole's cell, with a search for lower electronic states, in our DFT code (576 atoms): 151 s on one H100.", "r²SCAN relaxation of the host alone in the perfect supercell, with a search for lower electronic states, in our DFT code (576 atoms): 46 s on one H100.", "r²SCAN relaxation of the defect in the perfect supercell, with a search for lower electronic states, in our DFT code (576 atoms): 49 s on one H100.", "r²SCAN relaxation of the defect in the perfect supercell, with a search for lower electronic states, in our DFT code, 3 runs (576 atoms): 51 to 69 s each on one H200.", "HSE06 single point of the defect in the perfect supercell, with a search for lower electronic states, in our DFT code (576 atoms): 106 s on one H200.", "HSE06 single point of the host alone in the perfect supercell, with a search for lower electronic states, in our DFT code (576 atoms): 111 s on one H200.", "dielectric-dependent r²SCAN hybrid single point of the defect in the perfect supercell, with a search for lower electronic states, in our DFT code (576 atoms): 152 s on one H200.", "dielectric-dependent r²SCAN hybrid single point of the host alone in the perfect supercell, with a search for lower electronic states, in our DFT code (576 atoms): 148 s on one H200."]}